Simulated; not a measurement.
{"formula": "MgSe", "space_group": "P6_3mc", "property": "piezoelectric response", "method": {"name": "r²SCAN+rVV10, from the Berry phases and stresses of strained cells, the Born charges and the vibrations at Γ, at 0 K, with the response to a field in r²SCAN", "program": "dft", "known_error": "In our tests of r²SCAN on three crystals like wurtzite, d₃₃ was 2 to 20% from the measured one, and a soft crystal's coefficients, or those whose electrons' and atoms' parts largely cancel, can be much further off."}, "notes": ["The coefficients are the independent ones of one domain, in Voigt's notation, with x along a and y in the plane of a and b. e is for a held strain, and d for a free crystal.", "The remaining notes are on the crystal's structure and ground state.", "A real form can lie above another if it is made at high pressure or temperature. DFT can also misrank two forms, as r²SCAN puts rutile above anatase, and hcp Co above bcc.", "The gap in r²SCAN+rVV10 is typically 20 to 30% too narrow, by our tests."], "structure": {"cell": {"a": 4.208, "c": 6.791}, "sites": [["Mg", "2b", "1/3", "2/3", 0], ["Se", "2b", "1/3", "2/3", 0.3787]], "relaxed_in": "r²SCAN+rVV10", "starting_structure": "a calculated one from the Materials Project"}, "values": {"largest_longitudinal_e_C_per_m2": 0.48, "largest_longitudinal_d_pC_per_N": 11.1, "largest_shear_d_pC_per_N": 14.8, "size_of_hydrostatic_d_pC_per_N": 0.7, "largest_longitudinal_g_mV_m_per_N": 159, "largest_thickness_coupling_k2_percent": 4.6, "largest_shear_thickness_coupling_k2_percent": 6.8, "largest_clamped_film_e31f_C_per_m2": 0.43, "largest_harvesting_figure_GPa": 2.9, "e_C_per_m2": {"e15": -0.16, "e31": -0.21, "e33": 0.48}, "d_pC_per_N": {"d15": -10.5, "d31": -5.2, "d33": 11.1}, "elastic_constants_GPa": {"C11": 75.3, "C12": 42.9, "C13": 36.4, "C33": 77.1, "C44": 15.4}}, "ground_state": {"method": "r²SCAN+rVV10", "program": "dft", "energy_above_hull_meV_per_atom": 19, "magnetic_order": "none"}, "notes_on_the_results": {"notes": ["The longitudinal e is largest in size along c, at +0.48 C/m². Of that, −0.42 comes from the electrons with the atoms held, and +0.90 from the atoms' shifts, which follow the vibration at 268 cm⁻¹ (76% Mg and 24% Se, by kinetic energy).", "A plate's most nearly longitudinal thickness vibration has a coupling k² of up to 4.6%, with the plate's normal along c. Along it, the static permittivity with the cell held is 7.0, and the stiffness against stretching is 77 GPa. A shear thickness vibration's k² is up to 6.8%, with the normal along any direction 33° from c.", "In a film that its substrate holds in the plane, the transverse coefficient e₃₁,f, which is the charge on its faces for a stretch in the plane, is up to 0.43 C/m² in size, with the film's normal along c. The harvesting figure e₃₁,f²/ε is up to 2.9 GPa, with the normal along c, where the film's relative permittivity is 7.3.", "In size, the largest longitudinal d is 11.1 pC/N, along c. The largest voltage coefficient g of a plate with electrodes on its faces, which is d over the free crystal's permittivity, both along its normal, is 159 mV m/N, along c. The largest shear coefficient of any cut is 14.8 pC/N in size, with the field along any direction 31° from c, and the shear in a plane that contains the field. The hydrostatic coefficient, which is the polarisation that an equal pressure on all sides gives, is 0.7 pC/N in size. For a field along the polar axis, in whichever sense gives the larger result, the least of the three principal strain coefficients is −5.2 pC/N.", "The remaining notes are on the crystal's structure and ground state.", "The crystal lies 19 meV per atom above another structure of this formula, a measured one (COD 9008673) in space group Fm-3m."]}, "run_times": {"this_property": ["r²SCAN+rVV10 finite-difference Γ-point phonons with their ground state (4 atoms, 144 k-points): 52 s on 4 vCPUs (AMD EPYC).", "r²SCAN DFPT permittivity and Born charges with their ground state (4 atoms, 144 k-points, 144-point k-mesh for the field's response in a reduced basis): 90 s on 4 vCPUs (Intel Xeon).", "r²SCAN+rVV10 single point with Berry-phase polarisation, 5 runs (4 atoms, 144 k-points): 7 to 13 s each on 4 vCPUs (AMD EPYC), summing to 47 s.", "Together these used 13 vCPU-minutes."]}}